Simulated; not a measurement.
{"material": "amorphous Al₀.₆Pr₀.₄O₁.₅ on 4H-SiC", "family": "amorphous insulators on GaN and silicon carbide", "design": {"channel": "4H-SiC", "host": "Al", "guest": "Pr", "share": 0.4, "nitrogen": 0}, "what": "one periodic stack of amorphous Al₀.₆Pr₀.₄O₁.₅ and 4H-SiC(0001), with two interfaces", "formula": "Al24Pr16C120H24O72Si120", "method": "Quenched from the melt with the learned potential PET-MAD, and partly relaxed in r²SCAN (our DFT code) with the channel's inner planes held. The barriers use this stack's line-up, HSE06 edges for the channel, and dielectric-dependent PBE0 edges for the vibrating glass. The channel is two mirrored halves, whose backs are capped with hydrogen and face each other across a gap.", "check_against_measurements": {"summary": "Barriers for holes were compared with 18 photoemission values from three groups, mostly of simple oxides on GaN. A change of insulator within one group's values was 0.63 eV off, against 1.03 eV for predicting no change, but among the metal oxides alone it was hardly better than predicting no change. Barriers for electrons failed the same check (1.6 eV off, no better than no change), and oxynitrides, the interface's own dipole and the other properties are unchecked.", "properties": {"barrier for holes": {"bar": "missed, with an error in a change of 0.63 eV, where 0.5 was allowed and predicting no change gives 1.03", "least_change_taken_as_resolved": "0.65 eV"}}, "failed": {"barrier for electrons": "an error in a change of 1.63 eV, against a bar of 0.50 and 1.60 for predicting no change"}}, "known_limit": "Against 12 measured cases on GaN and SiC, ten of this method's conduction edges were within about 0.8 eV, as often high as low. MgO's was about 3 eV too low, and that of an oxide of Al and Ti 1.5 eV too high. So a change in the barrier for electrons between insulators was no better than predicting none. Where our DFT code holds a lanthanide's 4f shell in the core, it uses pslibrary's PAW files with an added f projector. That projector was set by agreement with VASP, so a repeat in VASP isn't wholly independent.", "caveats": ["The learned potential treated Pr as La. DFT has Pr with its 4f shell in the core, so the edges leave out any 4f levels.", "By our own rule, a cell is partly crystallised if its cations' strongest Bragg peak is over half a perfect crystal's. Glassy ones have 0.15 to 0.4 of it, and some lie between.", "The hybrid's gaps of these glasses can miss those of real films by about 2 eV either way. Silica's is 9.9 eV against a measured 8.9 (Afanas'ev and Stesmans, 2000), and MgO's barriers on GaN are 2.3 eV for holes and 0.1 for electrons, against a measured 1.2 and 2.8 (Supardan and colleagues, 2019)."], "against_photoemission": "This very pair wasn't compared. In the check's Al₂O₃ on 4H-SiC, the insulator's conduction edge over the channel's valence edge is 0.82 eV below one group's measured value, and the barrier for holes is 0.71 eV above one group's measured value. This design may miss by another amount.", "quench_ps": 13.8, "partly_crystallised": false, "strongest_bragg_peak_of_the_cations": 0.221, "barriers_ev": {"electrons": 0.648, "holes": 2.395}, "r2scan_gap_at_one_k_point_ev": 2.47, "largest_force_left_ev_angstrom": 0.357, "structure_from_learned_potential": {"lattice_angstrom": [[9.228, 5.328, 0.0], [-9.228, 5.328, 0.0], [0.0, 0.0, 45.946]], "sites_fractional": [["Si", 0.0044, 0.5081, 0.5953], ["Si", 0.1709, 0.8388, 0.5951], ["Si", 0.0067, 0.0077, 0.5966], ["Si", 0.1715, 0.3389, 0.5974], ["Si", 0.3374, 0.6706, 0.5972], ["Si", 0.3356, 0.1677, 0.594], ["Si", 0.5041, 0.4973, 0.5977], ["Si", 0.6694, 0.8328, 0.5986], ["Si", 0.5033, 0.0044, 0.597], ["Si", 0.6714, 0.3342, 0.5946], ["Si", 0.8362, 0.6707, 0.5966], ["Si", 0.8333, 0.1696, 0.5971], ["C", 0.1718, 0.6714, 0.5822], ["C", 0.337, 0.0019, 0.5819], ["C", 0.1712, 0.1729, 0.5822], ["C", 0.3394, 0.5044, 0.584], ["C", 0.5047, 0.8371, 0.5844], ["C", 0.5038, 0.3344, 0.5819], ["C", 0.6677, 0.6673, 0.5835], ["C", 0.8347, 0.0013, 0.5841], ["C", 0.6677, 0.1673, 0.5819], ["C", 0.8358, 0.5035, 0.5826], ["C", 0.0031, 0.8372, 0.5829], ["C", 0.0027, 0.3375, 0.5838], ["Si", 0.1677, 0.6673, 0.5414], ["Si", 0.3341, 0.0001, 0.5411], ["Si", 0.1672, 0.1679, 0.5415], ["Si", 0.3346, 0.5009, 0.5423], ["Si", 0.5012, 0.834, 0.5423], ["Si", 0.5005, 0.3338, 0.5412], ["Si", 0.6664, 0.6668, 0.5421], ["Si", 0.833, 0.9997, 0.5424], ["Si", 0.6664, 0.1663, 0.5413], ["Si", 0.8336, 0.5006, 0.5414], ["Si", 0.0002, 0.834, 0.5417], ["Si", 0.0004, 0.3339, 0.5421], ["C", 0.1667, 0.5, 0.5281], ["C", 0.3333, 0.8333, 0.5281], ["C", 0.1667, 1.0, 0.5281], ["C", 0.3333, 0.3333, 0.5281], ["C", 0.5, 0.6667, 0.5281], ["C", 0.5, 0.1667, 0.5281], ["C", 0.6667, 0.5, 0.5281], ["C", 0.8333, 0.8333, 0.5281], ["C", 0.6667, 1.0, 0.5281], ["C", 0.8333, 0.3333, 0.5281], ["C", 0.0, 0.6667, 0.5281], ["C", 0.0, 0.1667, 0.5281], ["Si", 0.1667, 0.5, 0.4868], ["Si", 0.3333, 0.8333, 0.4868], ["Si", 0.1667, 1.0, 0.4868], ["Si", 0.3333, 0.3333, 0.4868], ["Si", 0.5, 0.6667, 0.4868], ["Si", 0.5, 0.1667, 0.4868], ["Si", 0.6667, 0.5, 0.4868], ["Si", 0.8333, 0.8333, 0.4868], ["Si", 0.6667, 1.0, 0.4868], ["Si", 0.8333, 0.3333, 0.4868], ["Si", 0.0, 0.6667, 0.4868], ["Si", 0.0, 0.1667, 0.4868], ["C", 0.1667, 0.6667, 0.4731], ["C", 0.3333, 0.0, 0.4731], ["C", 0.1667, 0.1667, 0.4731], ["C", 0.3333, 0.5, 0.4731], ["C", 0.5, 0.8333, 0.4731], ["C", 0.5, 0.3333, 0.4731], ["C", 0.6667, 0.6667, 0.4731], ["C", 0.8333, 0.0, 0.4731], ["C", 0.6667, 0.1667, 0.4731], ["C", 0.8333, 0.5, 0.4731], ["C", 0.0, 0.8333, 0.4731], ["C", 0.0, 0.3333, 0.4731], ["Si", 0.1667, 0.6667, 0.432], ["Si", 0.3333, 0.0, 0.432], ["Si", 0.1667, 0.1667, 0.432], ["Si", 0.3333, 0.5, 0.432], ["Si", 0.5, 0.8333, 0.432], ["Si", 0.5, 0.3333, 0.432], ["Si", 0.6667, 0.6667, 0.432], ["Si", 0.8333, 0.0, 0.432], ["Si", 0.6667, 0.1667, 0.432], ["Si", 0.8333, 0.5, 0.432], ["Si", 0.0, 0.8333, 0.432], ["Si", 0.0, 0.3333, 0.432], ["C", 1.0, 0.5, 0.4185], ["C", 0.1667, 0.8333, 0.4185], ["C", 0.0, 0.0, 0.4185], ["C", 0.1667, 0.3333, 0.4185], ["C", 0.3333, 0.6667, 0.4185], ["C", 0.3333, 0.1667, 0.4185], ["C", 0.5, 0.5, 0.4185], ["C", 0.6667, 0.8333, 0.4185], ["C", 0.5, 1.0, 0.4185], ["C", 0.6667, 0.3333, 0.4185], ["C", 0.8333, 0.6667, 0.4185], ["C", 0.8333, 0.1667, 0.4185], ["Si", 1.0, 0.5, 0.3772], ["Si", 0.1667, 0.8333, 0.3772], ["Si", 0.0, 0.0, 0.3772], ["Si", 0.1667, 0.3333, 0.3772], ["Si", 0.3333, 0.6667, 0.3772], ["Si", 0.3333, 0.1667, 0.3772], ["Si", 0.5, 0.5, 0.3772], ["Si", 0.6667, 0.8333, 0.3772], ["Si", 0.5, 1.0, 0.3772], ["Si", 0.6667, 0.3333, 0.3772], ["Si", 0.8333, 0.6667, 0.3772], ["Si", 0.8333, 0.1667, 0.3772], ["C", 0.1667, 0.6667, 0.3635], ["C", 0.3333, 0.0, 0.3635], ["C", 0.1667, 0.1667, 0.3635], ["C", 0.3333, 0.5, 0.3635], ["C", 0.5, 0.8333, 0.3635], ["C", 0.5, 0.3333, 0.3635], ["C", 0.6667, 0.6667, 0.3635], ["C", 0.8333, 0.0, 0.3635], ["C", 0.6667, 0.1667, 0.3635], ["C", 0.8333, 0.5, 0.3635], ["C", 0.0, 0.8333, 0.3635], ["C", 0.0, 0.3333, 0.3635], ["H", 0.1667, 0.6667, 0.3402], ["H", 0.3333, 0.0, 0.3402], ["H", 0.1667, 0.1667, 0.3402], ["H", 0.3333, 0.5, 0.3402], ["H", 0.5, 0.8333, 0.3402], ["H", 0.5, 0.3333, 0.3402], ["H", 0.6667, 0.6667, 0.3402], ["H", 0.8333, 0.0, 0.3402], ["H", 0.6667, 0.1667, 0.3402], ["H", 0.8333, 0.5, 0.3402], ["H", 0.0, 0.8333, 0.3402], ["H", 0.0, 0.3333, 0.3402], ["Si", 0.0004, 0.5029, 0.0004], ["Si", 0.1686, 0.8389, 0.999], ["Si", 0.9946, 0.9969, 1.0], ["Si", 0.1664, 0.3357, 0.0001], ["Si", 0.3327, 0.6692, 0.9997], ["Si", 0.3301, 0.1705, 0.9991], ["Si", 0.4958, 0.5011, 0.9985], ["Si", 0.6637, 0.833, 0.0005], ["Si", 0.4984, 0.0021, 1.0], ["Si", 0.6671, 0.3369, 0.9982], ["Si", 0.8349, 0.6706, 0.0011], ["Si", 0.8312, 0.1664, 0.004], ["C", 0.1659, 0.6702, 0.013], ["C", 0.3332, 0.0041, 0.0132], ["C", 0.1621, 0.1666, 0.013], ["C", 0.3316, 0.5014, 0.0135], ["C", 0.4992, 0.8357, 0.0135], ["C", 0.4997, 0.3357, 0.0125], ["C", 0.6646, 0.6666, 0.0133], ["C", 0.8304, 0.9982, 0.0146], ["C", 0.664, 0.1691, 0.0136], ["C", 0.8332, 0.5017, 0.0131], ["C", 0.0019, 0.8357, 0.014], ["C", 0.0005, 0.3363, 0.0145], ["Si", 0.1664, 0.6674, 0.0545], ["Si", 0.3333, 0.0008, 0.0545], ["Si", 0.1659, 0.1666, 0.0545], ["Si", 0.3332, 0.5001, 0.0546], ["Si", 0.4998, 0.8337, 0.0548], ["Si", 0.5001, 0.3338, 0.0541], ["Si", 0.6658, 0.6662, 0.0547], ["Si", 0.8329, 0.9991, 0.0554], ["Si", 0.6653, 0.1672, 0.055], ["Si", 0.8331, 0.5001, 0.0547], ["Si", 0.0009, 0.8339, 0.0549], ["Si", 0.0009, 0.3345, 0.0554], ["C", 0.1667, 0.5, 0.0684], ["C", 0.3333, 0.8333, 0.0684], ["C", 0.1667, 1.0, 0.0684], ["C", 0.3333, 0.3333, 0.0684], ["C", 0.5, 0.6667, 0.0684], ["C", 0.5, 0.1667, 0.0684], ["C", 0.6667, 0.5, 0.0684], ["C", 0.8333, 0.8333, 0.0684], ["C", 0.6667, 1.0, 0.0684], ["C", 0.8333, 0.3333, 0.0684], ["C", 0.0, 0.6667, 0.0684], ["C", 0.0, 0.1667, 0.0684], ["Si", 0.1667, 0.5, 0.1096], ["Si", 0.3333, 0.8333, 0.1096], ["Si", 0.1667, 1.0, 0.1096], ["Si", 0.3333, 0.3333, 0.1096], ["Si", 0.5, 0.6667, 0.1096], ["Si", 0.5, 0.1667, 0.1096], ["Si", 0.6667, 0.5, 0.1096], ["Si", 0.8333, 0.8333, 0.1096], ["Si", 0.6667, 1.0, 0.1096], ["Si", 0.8333, 0.3333, 0.1096], ["Si", 0.0, 0.6667, 0.1096], ["Si", 0.0, 0.1667, 0.1096], ["C", 0.1667, 0.6667, 0.1233], ["C", 0.3333, 0.0, 0.1233], ["C", 0.1667, 0.1667, 0.1233], ["C", 0.3333, 0.5, 0.1233], ["C", 0.5, 0.8333, 0.1233], ["C", 0.5, 0.3333, 0.1233], ["C", 0.6667, 0.6667, 0.1233], ["C", 0.8333, 0.0, 0.1233], ["C", 0.6667, 0.1667, 0.1233], ["C", 0.8333, 0.5, 0.1233], ["C", 0.0, 0.8333, 0.1233], ["C", 0.0, 0.3333, 0.1233], ["Si", 0.1667, 0.6667, 0.1644], ["Si", 0.3333, 0.0, 0.1644], ["Si", 0.1667, 0.1667, 0.1644], ["Si", 0.3333, 0.5, 0.1644], ["Si", 0.5, 0.8333, 0.1644], ["Si", 0.5, 0.3333, 0.1644], ["Si", 0.6667, 0.6667, 0.1644], ["Si", 0.8333, 0.0, 0.1644], ["Si", 0.6667, 0.1667, 0.1644], ["Si", 0.8333, 0.5, 0.1644], ["Si", 0.0, 0.8333, 0.1644], ["Si", 0.0, 0.3333, 0.1644], ["C", 1.0, 0.5, 0.178], ["C", 0.1667, 0.8333, 0.178], ["C", 0.0, 0.0, 0.178], ["C", 0.1667, 0.3333, 0.178], ["C", 0.3333, 0.6667, 0.178], ["C", 0.3333, 0.1667, 0.178], ["C", 0.5, 0.5, 0.178], ["C", 0.6667, 0.8333, 0.178], ["C", 0.5, 1.0, 0.178], ["C", 0.6667, 0.3333, 0.178], ["C", 0.8333, 0.6667, 0.178], ["C", 0.8333, 0.1667, 0.178], ["Si", 1.0, 0.5, 0.2192], ["Si", 0.1667, 0.8333, 0.2192], ["Si", 0.0, 0.0, 0.2192], ["Si", 0.1667, 0.3333, 0.2192], ["Si", 0.3333, 0.6667, 0.2192], ["Si", 0.3333, 0.1667, 0.2192], ["Si", 0.5, 0.5, 0.2192], ["Si", 0.6667, 0.8333, 0.2192], ["Si", 0.5, 1.0, 0.2192], ["Si", 0.6667, 0.3333, 0.2192], ["Si", 0.8333, 0.6667, 0.2192], ["Si", 0.8333, 0.1667, 0.2192], ["C", 0.1667, 0.6667, 0.2329], ["C", 0.3333, 0.0, 0.2329], ["C", 0.1667, 0.1667, 0.2329], ["C", 0.3333, 0.5, 0.2329], ["C", 0.5, 0.8333, 0.2329], ["C", 0.5, 0.3333, 0.2329], ["C", 0.6667, 0.6667, 0.2329], ["C", 0.8333, 0.0, 0.2329], ["C", 0.6667, 0.1667, 0.2329], ["C", 0.8333, 0.5, 0.2329], ["C", 0.0, 0.8333, 0.2329], ["C", 0.0, 0.3333, 0.2329], ["H", 0.1667, 0.6667, 0.2562], ["H", 0.3333, 0.0, 0.2562], ["H", 0.1667, 0.1667, 0.2562], ["H", 0.3333, 0.5, 0.2562], ["H", 0.5, 0.8333, 0.2562], ["H", 0.5, 0.3333, 0.2562], ["H", 0.6667, 0.6667, 0.2562], ["H", 0.8333, 0.0, 0.2562], ["H", 0.6667, 0.1667, 0.2562], ["H", 0.8333, 0.5, 0.2562], ["H", 0.0, 0.8333, 0.2562], ["H", 0.0, 0.3333, 0.2562], ["O", 0.628, 0.5683, 0.7876], ["O", 0.3598, 0.0741, 0.9167], ["Al", 0.3483, 0.5098, 0.7221], ["Al", 0.87, 0.1816, 0.6918], ["O", 0.6593, 0.3109, 0.7299], ["Al", 0.1846, 0.7604, 0.8901], ["O", 0.1511, 0.3382, 0.9636], ["Pr", 0.108, 0.6166, 0.7276], ["O", 0.5774, 0.8394, 0.8446], ["O", 0.4278, 0.5845, 0.8792], ["O", 0.6967, 0.0465, 0.6805], ["Pr", 0.6909, 0.5341, 0.7397], ["O", 0.9076, 0.4593, 0.7602], ["O", 0.6668, 0.3251, 0.6312], ["O", 0.5072, 0.1861, 0.6731], ["O", 0.9986, 0.4876, 0.9638], ["O", 0.1784, 0.3481, 0.6323], ["O", 0.5107, 0.4703, 0.633], ["O", 0.4958, 0.0001, 0.9637], ["Al", 0.0724, 0.3282, 0.8172], ["O", 0.4412, 0.4394, 0.7412], ["O", 0.672, 0.1142, 0.8865], ["O", 0.8502, 0.8733, 0.7971], ["O", 0.1898, 0.8491, 0.6312], ["O", 0.0473, 0.4818, 0.8172], ["Al", 0.7647, 0.7519, 0.6553], ["O", 0.7447, 0.6399, 0.8437], ["Al", 0.7871, 0.2773, 0.7469], ["Al", 0.0723, 0.2422, 0.7463], ["Pr", 0.5044, 0.3483, 0.931], ["O", 0.0643, 0.814, 0.9043], ["O", 0.1674, 0.4218, 0.7334], ["O", 0.8345, 0.675, 0.6319], ["Al", 0.3265, 0.0084, 0.6556], ["O", 0.8279, 0.3161, 0.6787], ["O", 0.1252, 0.5267, 0.6758], ["O", 0.3423, 0.8162, 0.9131], ["Al", 0.9423, 0.4852, 0.6654], ["Al", 0.672, 0.453, 0.8495], ["O", 0.9726, 0.975, 0.9645], ["O", 0.0161, 0.5473, 0.6307], ["Pr", 0.699, 0.0372, 0.9298], ["Pr", 0.8896, 0.3229, 0.8716], ["O", 0.9331, 0.6723, 0.7971], ["Al", 0.5054, 0.3131, 0.6466], ["Al", 0.7928, 0.7984, 0.9447], ["O", 0.3496, 0.1636, 0.63], ["O", 0.3304, 0.6806, 0.6331], ["Al", 0.9139, 0.5001, 0.7984], ["Pr", 0.292, 0.5562, 0.9239], ["Al", 0.6706, 0.1703, 0.6545], ["Pr", 0.3874, 0.3786, 0.7907], ["Pr", 0.7143, 0.9927, 0.8073], ["Pr", 0.1261, 0.0571, 0.9241], ["Al", 0.4116, 0.8381, 0.753], ["Al", 0.9077, 0.7518, 0.6976], ["Al", 0.0677, 0.0596, 0.6674], ["O", 0.267, 0.8302, 0.8564], ["Pr", 0.5052, 0.8181, 0.6802], ["O", 0.923, 0.1918, 0.8355], ["Al", 0.7836, 0.6925, 0.8068], ["O", 0.913, 0.8943, 0.678], ["O", 0.3046, 0.8425, 0.6769], ["O", 0.354, 0.4851, 0.6852], ["O", 0.7322, 0.42, 0.8827], ["O", 0.182, 0.8532, 0.9631], ["O", 0.1058, 0.2729, 0.7843], ["O", 0.6704, 0.8341, 0.9645], ["O", 0.0452, 0.2106, 0.681], ["O", 0.8355, 0.9272, 0.9149], ["O", 0.3193, 0.1763, 0.9638], ["Al", 0.3527, 0.4032, 0.8662], ["O", 0.3339, 0.675, 0.9647], ["O", 0.2188, 0.0508, 0.6799], ["O", 0.5028, 0.0166, 0.6336], ["O", 0.0943, 0.5699, 0.895], ["O", 0.8125, 0.1758, 0.6315], ["O", 0.7232, 0.1879, 0.7796], ["O", 0.7147, 0.6513, 0.6897], ["O", 0.6741, 0.3452, 0.9624], ["O", 0.2471, 0.4032, 0.8355], ["O", 0.2341, 0.8224, 0.7552], ["O", 0.3873, 0.6933, 0.728], ["Pr", 0.4568, 0.0664, 0.8689], ["O", 0.4798, 0.3619, 0.849], ["Al", 0.3397, 0.9315, 0.941], ["Pr", 0.3461, 0.6995, 0.8303], ["O", 0.0238, 0.025, 0.631], ["O", 0.1288, 0.1127, 0.7427], ["O", 0.5554, 0.0901, 0.8258], ["O", 0.284, 0.3044, 0.8989], ["O", 0.6647, 0.8143, 0.6352], ["Al", 0.192, 0.6988, 0.651], ["Al", 0.1863, 0.3975, 0.6682], ["Al", 0.6055, 0.2227, 0.8], ["O", 0.7383, 0.3927, 0.8187], ["O", 0.4805, 0.497, 0.9631], ["O", 0.8923, 0.2044, 0.7308], ["O", 0.8448, 0.6866, 0.9656], ["O", 0.5049, 0.9894, 0.7309], ["O", 0.9727, 0.6395, 0.6848], ["Al", 0.9858, 0.3223, 0.9525], ["O", 0.8387, 0.1736, 0.9684], ["Pr", 0.6829, 0.7594, 0.8777], ["O", 0.7092, 0.6422, 0.9188], ["Pr", 0.0653, 0.9116, 0.7708], ["Pr", 0.4123, 0.1326, 0.7234], ["Pr", 0.8964, 0.5814, 0.9243], ["O", 0.9375, 0.7505, 0.7345], ["O", 0.4617, 0.2213, 0.7813], ["O", 0.9434, 0.273, 0.9168], ["O", 0.4657, 0.8105, 0.7872]]}, "structure_after_r2scan": {"lattice_angstrom": [[9.228, 5.328, 0.0], [-9.228, 5.328, 0.0], [0.0, 0.0, 45.946]], "sites_fractional": [["Si", 0.0021, 0.505, 0.5954], ["Si", 0.1682, 0.8353, 0.595], ["Si", 0.004, 0.0037, 0.5971], ["Si", 0.1681, 0.3354, 0.5974], ["Si", 0.3358, 0.6675, 0.5975], ["Si", 0.3329, 0.1649, 0.5942], ["Si", 0.5018, 0.4943, 0.5979], ["Si", 0.6667, 0.8294, 0.599], ["Si", 0.5004, 0.0015, 0.5969], ["Si", 0.669, 0.3313, 0.5951], ["Si", 0.8339, 0.6675, 0.5968], ["Si", 0.8306, 0.1667, 0.5974], ["C", 0.1698, 0.6684, 0.5824], ["C", 0.3343, 0.9993, 0.5819], ["C", 0.1683, 0.1695, 0.5825], ["C", 0.337, 0.5013, 0.5842], ["C", 0.5027, 0.8344, 0.5846], ["C", 0.5016, 0.3314, 0.5821], ["C", 0.6656, 0.6647, 0.5837], ["C", 0.8329, 0.9989, 0.5846], ["C", 0.6656, 0.1651, 0.582], ["C", 0.8337, 0.5006, 0.5829], ["C", 0.0008, 0.8342, 0.583], ["C", 0.0001, 0.3348, 0.5838], ["Si", 0.1674, 0.6668, 0.5415], ["Si", 0.3337, 0.9998, 0.5412], ["Si", 0.1667, 0.1673, 0.5417], ["Si", 0.3344, 0.5004, 0.5424], ["Si", 0.501, 0.8336, 0.5424], ["Si", 0.5003, 0.3332, 0.5413], ["Si", 0.666, 0.6664, 0.5423], ["Si", 0.8327, 0.9992, 0.5426], ["Si", 0.6661, 0.1659, 0.5414], ["Si", 0.8331, 0.5, 0.5416], ["Si", 0.9998, 0.8335, 0.5418], ["Si", 0.9999, 0.3334, 0.5422], ["C", 0.1667, 0.5, 0.5281], ["C", 0.3333, 0.8333, 0.5281], ["C", 0.1667, 1.0, 0.5281], ["C", 0.3333, 0.3333, 0.5281], ["C", 0.5, 0.6667, 0.5281], ["C", 0.5, 0.1667, 0.5281], ["C", 0.6667, 0.5, 0.5281], ["C", 0.8333, 0.8333, 0.5281], ["C", 0.6667, 1.0, 0.5281], ["C", 0.8333, 0.3333, 0.5281], ["C", 0.0, 0.6667, 0.5281], ["C", 0.0, 0.1667, 0.5281], ["Si", 0.1667, 0.5, 0.4868], ["Si", 0.3333, 0.8333, 0.4868], ["Si", 0.1667, 1.0, 0.4868], ["Si", 0.3333, 0.3333, 0.4868], ["Si", 0.5, 0.6667, 0.4868], ["Si", 0.5, 0.1667, 0.4868], ["Si", 0.6667, 0.5, 0.4868], ["Si", 0.8333, 0.8333, 0.4868], ["Si", 0.6667, 1.0, 0.4868], ["Si", 0.8333, 0.3333, 0.4868], ["Si", 0.0, 0.6667, 0.4868], ["Si", 0.0, 0.1667, 0.4868], ["C", 0.1667, 0.6667, 0.4731], ["C", 0.3333, 0.0, 0.4731], ["C", 0.1667, 0.1667, 0.4731], ["C", 0.3333, 0.5, 0.4731], ["C", 0.5, 0.8333, 0.4731], ["C", 0.5, 0.3333, 0.4731], ["C", 0.6667, 0.6667, 0.4731], ["C", 0.8333, 0.0, 0.4731], ["C", 0.6667, 0.1667, 0.4731], ["C", 0.8333, 0.5, 0.4731], ["C", 0.0, 0.8333, 0.4731], ["C", 0.0, 0.3333, 0.4731], ["Si", 0.1667, 0.6667, 0.432], ["Si", 0.3333, 0.0, 0.432], ["Si", 0.1667, 0.1667, 0.432], ["Si", 0.3333, 0.5, 0.432], ["Si", 0.5, 0.8333, 0.432], ["Si", 0.5, 0.3333, 0.432], ["Si", 0.6667, 0.6667, 0.432], ["Si", 0.8333, 0.0, 0.432], ["Si", 0.6667, 0.1667, 0.432], ["Si", 0.8333, 0.5, 0.432], ["Si", 0.0, 0.8333, 0.432], ["Si", 0.0, 0.3333, 0.432], ["C", 1.0, 0.5, 0.4185], ["C", 0.1667, 0.8333, 0.4185], ["C", 0.0, 0.0, 0.4185], ["C", 0.1667, 0.3333, 0.4185], ["C", 0.3333, 0.6667, 0.4185], ["C", 0.3333, 0.1667, 0.4185], ["C", 0.5, 0.5, 0.4185], ["C", 0.6667, 0.8333, 0.4185], ["C", 0.5, 1.0, 0.4185], ["C", 0.6667, 0.3333, 0.4185], ["C", 0.8333, 0.6667, 0.4185], ["C", 0.8333, 0.1667, 0.4185], ["Si", 1.0, 0.5, 0.3772], ["Si", 0.1667, 0.8333, 0.3772], ["Si", 0.0, 0.0, 0.3772], ["Si", 0.1667, 0.3333, 0.3772], ["Si", 0.3333, 0.6667, 0.3772], ["Si", 0.3333, 0.1667, 0.3772], ["Si", 0.5, 0.5, 0.3772], ["Si", 0.6667, 0.8333, 0.3772], ["Si", 0.5, 1.0, 0.3772], ["Si", 0.6667, 0.3333, 0.3772], ["Si", 0.8333, 0.6667, 0.3772], ["Si", 0.8333, 0.1667, 0.3772], ["C", 0.1667, 0.6667, 0.3635], ["C", 0.3333, 0.0, 0.3635], ["C", 0.1667, 0.1667, 0.3635], ["C", 0.3333, 0.5, 0.3635], ["C", 0.5, 0.8333, 0.3635], ["C", 0.5, 0.3333, 0.3635], ["C", 0.6667, 0.6667, 0.3635], ["C", 0.8333, 0.0, 0.3635], ["C", 0.6667, 0.1667, 0.3635], ["C", 0.8333, 0.5, 0.3635], ["C", 0.0, 0.8333, 0.3635], ["C", 0.0, 0.3333, 0.3635], ["H", 0.1667, 0.6667, 0.3402], ["H", 0.3333, 0.0, 0.3402], ["H", 0.1667, 0.1667, 0.3402], ["H", 0.3333, 0.5, 0.3402], ["H", 0.5, 0.8333, 0.3402], ["H", 0.5, 0.3333, 0.3402], ["H", 0.6667, 0.6667, 0.3402], ["H", 0.8333, 0.0, 0.3402], ["H", 0.6667, 0.1667, 0.3402], ["H", 0.8333, 0.5, 0.3402], ["H", 0.0, 0.8333, 0.3402], ["H", 0.0, 0.3333, 0.3402], ["Si", 0.9989, 0.5, 0.0], ["Si", 0.1683, 0.8372, 0.9989], ["Si", 0.9962, 0.0024, 0.9995], ["Si", 0.1673, 0.3364, 0.0006], ["Si", 0.3326, 0.6712, 0.9995], ["Si", 0.3291, 0.1668, 0.999], ["Si", 0.4943, 0.4984, 0.9979], ["Si", 0.6625, 0.8279, 0.001], ["Si", 0.5014, 0.0, 0.9995], ["Si", 0.6672, 0.336, 0.9978], ["Si", 0.8343, 0.6691, 0.0], ["Si", 0.8311, 0.1674, 0.0044], ["C", 0.1644, 0.6683, 0.0128], ["C", 0.3344, 0.0019, 0.0129], ["C", 0.1645, 0.1682, 0.0134], ["C", 0.3327, 0.5033, 0.0131], ["C", 0.4997, 0.8341, 0.0139], ["C", 0.4986, 0.3338, 0.012], ["C", 0.6645, 0.6629, 0.0133], ["C", 0.8289, 0.9974, 0.0143], ["C", 0.6635, 0.1687, 0.0137], ["C", 0.8333, 0.5014, 0.0127], ["C", 0.001, 0.8362, 0.0128], ["C", 0.001, 0.3359, 0.0149], ["Si", 0.1659, 0.6669, 0.0544], ["Si", 0.3337, 0.0004, 0.0543], ["Si", 0.1663, 0.1669, 0.0545], ["Si", 0.3335, 0.5005, 0.0544], ["Si", 0.4999, 0.8334, 0.0548], ["Si", 0.4998, 0.3334, 0.0538], ["Si", 0.6658, 0.6652, 0.0546], ["Si", 0.8324, 0.9988, 0.0552], ["Si", 0.6648, 0.1669, 0.0549], ["Si", 0.8332, 0.5001, 0.0544], ["Si", 0.0006, 0.8339, 0.0543], ["Si", 0.001, 0.3345, 0.0555], ["C", 0.1667, 0.5, 0.0684], ["C", 0.3333, 0.8333, 0.0684], ["C", 0.1667, 1.0, 0.0684], ["C", 0.3333, 0.3333, 0.0684], ["C", 0.5, 0.6667, 0.0684], ["C", 0.5, 0.1667, 0.0684], ["C", 0.6667, 0.5, 0.0684], ["C", 0.8333, 0.8333, 0.0684], ["C", 0.6667, 1.0, 0.0684], ["C", 0.8333, 0.3333, 0.0684], ["C", 0.0, 0.6667, 0.0684], ["C", 0.0, 0.1667, 0.0684], ["Si", 0.1667, 0.5, 0.1096], ["Si", 0.3333, 0.8333, 0.1096], ["Si", 0.1667, 1.0, 0.1096], ["Si", 0.3333, 0.3333, 0.1096], ["Si", 0.5, 0.6667, 0.1096], ["Si", 0.5, 0.1667, 0.1096], ["Si", 0.6667, 0.5, 0.1096], ["Si", 0.8333, 0.8333, 0.1096], ["Si", 0.6667, 1.0, 0.1096], ["Si", 0.8333, 0.3333, 0.1096], ["Si", 0.0, 0.6667, 0.1096], ["Si", 0.0, 0.1667, 0.1096], ["C", 0.1667, 0.6667, 0.1233], ["C", 0.3333, 0.0, 0.1233], ["C", 0.1667, 0.1667, 0.1233], ["C", 0.3333, 0.5, 0.1233], ["C", 0.5, 0.8333, 0.1233], ["C", 0.5, 0.3333, 0.1233], ["C", 0.6667, 0.6667, 0.1233], ["C", 0.8333, 0.0, 0.1233], ["C", 0.6667, 0.1667, 0.1233], ["C", 0.8333, 0.5, 0.1233], ["C", 0.0, 0.8333, 0.1233], ["C", 0.0, 0.3333, 0.1233], ["Si", 0.1667, 0.6667, 0.1644], ["Si", 0.3333, 0.0, 0.1644], ["Si", 0.1667, 0.1667, 0.1644], ["Si", 0.3333, 0.5, 0.1644], ["Si", 0.5, 0.8333, 0.1644], ["Si", 0.5, 0.3333, 0.1644], ["Si", 0.6667, 0.6667, 0.1644], ["Si", 0.8333, 0.0, 0.1644], ["Si", 0.6667, 0.1667, 0.1644], ["Si", 0.8333, 0.5, 0.1644], ["Si", 0.0, 0.8333, 0.1644], ["Si", 0.0, 0.3333, 0.1644], ["C", 1.0, 0.5, 0.178], ["C", 0.1667, 0.8333, 0.178], ["C", 0.0, 0.0, 0.178], ["C", 0.1667, 0.3333, 0.178], ["C", 0.3333, 0.6667, 0.178], ["C", 0.3333, 0.1667, 0.178], ["C", 0.5, 0.5, 0.178], ["C", 0.6667, 0.8333, 0.178], ["C", 0.5, 1.0, 0.178], ["C", 0.6667, 0.3333, 0.178], ["C", 0.8333, 0.6667, 0.178], ["C", 0.8333, 0.1667, 0.178], ["Si", 1.0, 0.5, 0.2192], ["Si", 0.1667, 0.8333, 0.2192], ["Si", 0.0, 0.0, 0.2192], ["Si", 0.1667, 0.3333, 0.2192], ["Si", 0.3333, 0.6667, 0.2192], ["Si", 0.3333, 0.1667, 0.2192], ["Si", 0.5, 0.5, 0.2192], ["Si", 0.6667, 0.8333, 0.2192], ["Si", 0.5, 1.0, 0.2192], ["Si", 0.6667, 0.3333, 0.2192], ["Si", 0.8333, 0.6667, 0.2192], ["Si", 0.8333, 0.1667, 0.2192], ["C", 0.1667, 0.6667, 0.2329], ["C", 0.3333, 0.0, 0.2329], ["C", 0.1667, 0.1667, 0.2329], ["C", 0.3333, 0.5, 0.2329], ["C", 0.5, 0.8333, 0.2329], ["C", 0.5, 0.3333, 0.2329], ["C", 0.6667, 0.6667, 0.2329], ["C", 0.8333, 0.0, 0.2329], ["C", 0.6667, 0.1667, 0.2329], ["C", 0.8333, 0.5, 0.2329], ["C", 0.0, 0.8333, 0.2329], ["C", 0.0, 0.3333, 0.2329], ["H", 0.1667, 0.6667, 0.2562], ["H", 0.3333, 0.0, 0.2562], ["H", 0.1667, 0.1667, 0.2562], ["H", 0.3333, 0.5, 0.2562], ["H", 0.5, 0.8333, 0.2562], ["H", 0.5, 0.3333, 0.2562], ["H", 0.6667, 0.6667, 0.2562], ["H", 0.8333, 0.0, 0.2562], ["H", 0.6667, 0.1667, 0.2562], ["H", 0.8333, 0.5, 0.2562], ["H", 0.0, 0.8333, 0.2562], ["H", 0.0, 0.3333, 0.2562], ["O", 0.6156, 0.5327, 0.7865], ["O", 0.3615, 0.0314, 0.9171], ["Al", 0.324, 0.4764, 0.7225], ["Al", 0.858, 0.1621, 0.6918], ["O", 0.6356, 0.274, 0.7314], ["Al", 0.161, 0.7052, 0.8913], ["O", 0.1576, 0.347, 0.9642], ["Pr", 0.0839, 0.5812, 0.7277], ["O", 0.546, 0.817, 0.8478], ["O", 0.4055, 0.5531, 0.8772], ["O", 0.6834, 0.0331, 0.6801], ["Pr", 0.661, 0.4969, 0.7379], ["O", 0.8891, 0.4215, 0.7609], ["O", 0.6624, 0.3201, 0.6319], ["O", 0.5008, 0.1783, 0.6737], ["O", 0.9935, 0.4799, 0.9633], ["O", 0.1693, 0.3399, 0.6322], ["O", 0.5086, 0.4666, 0.6332], ["O", 0.5058, 0.9899, 0.9632], ["Al", 0.0536, 0.2897, 0.8168], ["O", 0.4142, 0.4057, 0.7423], ["O", 0.679, 0.067, 0.889], ["O", 0.8266, 0.8379, 0.7993], ["O", 0.1868, 0.8424, 0.6311], ["O", 0.0318, 0.446, 0.8175], ["Al", 0.7537, 0.738, 0.6552], ["O", 0.7287, 0.6026, 0.8439], ["Al", 0.7648, 0.24, 0.7477], ["Al", 0.0542, 0.2096, 0.7461], ["Pr", 0.4884, 0.3033, 0.9297], ["O", 0.0485, 0.7665, 0.9061], ["O", 0.141, 0.3877, 0.7321], ["O", 0.8309, 0.6686, 0.6321], ["Al", 0.3231, 0.0015, 0.6547], ["O", 0.8236, 0.3036, 0.6798], ["O", 0.1202, 0.5159, 0.6762], ["O", 0.3294, 0.7695, 0.9118], ["Al", 0.9363, 0.4715, 0.6654], ["Al", 0.6554, 0.4136, 0.8496], ["O", 0.9846, 0.0033, 0.9644], ["O", 0.0138, 0.5413, 0.6312], ["Pr", 0.7291, 0.0176, 0.9332], ["Pr", 0.8761, 0.2809, 0.8729], ["O", 0.9221, 0.6411, 0.7982], ["Al", 0.5005, 0.3082, 0.6472], ["Al", 0.7238, 0.7186, 0.9426], ["O", 0.3456, 0.1597, 0.6303], ["O", 0.3283, 0.6751, 0.6334], ["Al", 0.8977, 0.4666, 0.7988], ["Pr", 0.3106, 0.5321, 0.9273], ["Al", 0.6629, 0.1606, 0.6547], ["Pr", 0.3731, 0.3419, 0.792], ["Pr", 0.6848, 0.9558, 0.8085], ["Pr", 0.1233, 0.0016, 0.9275], ["Al", 0.3881, 0.8023, 0.7535], ["Al", 0.8871, 0.7274, 0.6987], ["Al", 0.0582, 0.0407, 0.6682], ["O", 0.2348, 0.7671, 0.8567], ["Pr", 0.4921, 0.8036, 0.6828], ["O", 0.9005, 0.1526, 0.8339], ["Al", 0.7679, 0.6555, 0.8068], ["O", 0.9034, 0.8749, 0.6791], ["O", 0.2991, 0.8357, 0.6769], ["O", 0.3398, 0.4561, 0.6857], ["O", 0.7179, 0.3772, 0.8826], ["O", 0.184, 0.8498, 0.9627], ["O", 0.101, 0.2493, 0.7836], ["O", 0.658, 0.8095, 0.965], ["O", 0.0333, 0.1918, 0.6809], ["O", 0.8006, 0.8572, 0.9151], ["O", 0.3153, 0.1648, 0.9636], ["Al", 0.337, 0.3687, 0.8666], ["O", 0.3331, 0.6886, 0.9642], ["O", 0.2132, 0.0375, 0.6801], ["O", 0.4964, 0.0137, 0.6334], ["O", 0.064, 0.517, 0.8973], ["O", 0.8077, 0.1717, 0.6318], ["O", 0.6934, 0.1431, 0.7795], ["O", 0.6965, 0.6329, 0.6893], ["O", 0.6753, 0.3453, 0.962], ["O", 0.2254, 0.3621, 0.8361], ["O", 0.2147, 0.7972, 0.754], ["O", 0.3595, 0.6579, 0.7284], ["Pr", 0.453, 0.9828, 0.872], ["O", 0.4657, 0.3388, 0.8475], ["Al", 0.3433, 0.8835, 0.9423], ["Pr", 0.3155, 0.6441, 0.831], ["O", 0.0186, 0.0132, 0.6316], ["O", 0.1035, 0.0751, 0.7425], ["O", 0.5402, 0.0676, 0.8285], ["O", 0.2848, 0.2795, 0.9006], ["O", 0.6589, 0.8068, 0.6356], ["Al", 0.1893, 0.6915, 0.6507], ["Al", 0.174, 0.3794, 0.6683], ["Al", 0.5821, 0.1867, 0.8004], ["O", 0.7207, 0.3593, 0.8178], ["O", 0.4801, 0.4962, 0.9621], ["O", 0.872, 0.1704, 0.7312], ["O", 0.8355, 0.6752, 0.9637], ["O", 0.4897, 0.9459, 0.7297], ["O", 0.9553, 0.6161, 0.6869], ["Al", 0.9894, 0.317, 0.9517], ["O", 0.8394, 0.1815, 0.9692], ["Pr", 0.6591, 0.7212, 0.8754], ["O", 0.6551, 0.5735, 0.9166], ["Pr", 0.0419, 0.8751, 0.7707], ["Pr", 0.3921, 0.0907, 0.7227], ["Pr", 0.8717, 0.5395, 0.9245], ["O", 0.9043, 0.7145, 0.7358], ["O", 0.4328, 0.1749, 0.7816], ["O", 0.9449, 0.2394, 0.9178], ["O", 0.4383, 0.7714, 0.7881]]}, "definitions": "The barrier for holes is the channel's valence edge less the insulator's, and that for electrons is the insulator's conduction edge less the channel's. By our own rule, the glass's valence edge passes over one filled level for every 20 anions, which in oxides usually puts it 0.2 to 0.7 eV under the highest, and with nitrogen can put it further. Its conduction edge passes over up to as many empty levels that are spread over fewer than ten atoms.", "run_times": ["r²SCAN and HSE06 on the channel's crystal in our DFT code (8 atoms): 8 s on 16 vCPUs (Intel Xeon).", "melt, quench and vibrations of the glass with PET-MAD, 6 runs (105 atoms): 2,130 to 2,552 s each on 4 vCPUs (AMD EPYC).", "r²SCAN relaxation of the glass in our DFT code, 6 runs (105 atoms): 150 to 435 s each on 16 vCPUs (AMD EPYC, Intel Xeon).", "levels of the glass in our DFT code, once with HSE06 and twice with dielectric-dependent PBE0, 6 runs (105 atoms): 235 to 330 s each on 16 vCPUs (AMD EPYC).", "melt and quench of the insulator on the channel with PET-MAD, 10 runs (280 atoms): 670 to 3,869 s each on 16 vCPUs (AMD EPYC, Intel Xeon).", "r²SCAN relaxation of the stack in our DFT code, 10 runs (376 atoms): 255 to 521 s each on 16 vCPUs (AMD EPYC, Intel Xeon)."]}